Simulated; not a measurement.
{"property": "XPS core-level shifts at a defect", "host": "zinc-blende CdTe", "formula": "CdTe", "space_group": "F-43m", "defect": "a vacancy of Te next to a vacancy of Te", "symbol": "v_Te–v_Te(0)", "charge": 0, "series": ["Core-level shifts of the host's atoms around native defects in zinc-blende CdTe"], "method": "Every value is calculated by DFT, and not measured, in the plane-wave PAW program VASP 6.6.1. The cell has 216 sites, on a lattice from r²SCAN in our DFT code, with one mean-value k-point, a cutoff of 320 eV and the PAW files Cd and Te_GW. The start is the lowest state of this charge in an earlier search of many sites, shapes and spins, in r²SCAN and HSE06. Its relaxation is in the meta-GGA r²SCAN, as a closed shell. That state's bonds, charges and core levels are used to choose at most three atoms, within 5.5 Å of the defect. On that structure, r²SCAN, the screened hybrid HSE06 and the GGA PBEsol give each one's binding energy as the difference of two total energies (ΔSCF), without and with a whole core hole. Its electron leaves the cell, the valence electrons relax, and the atoms and the other core electrons are held. The hole has no spin, and there is no spin–orbit coupling. Such an energy holds a constant of the PAW file, so only its shift is given, from a reference in the same supercell. Our own code aligns each cell with the perfect one by its far atoms' core levels, and takes out the potential of a charged defect's images, as Kumagai and Oba's point charges (Phys. Rev. B 89, 195205) in the crystal's calculated static permittivity. Bader charges are from critic2, with the smooth valence density summed in the whole density's basins, so they can differ from all-electron ones. The warm-ups start from neutral atoms' density, which in a charged cell draws a harmless warning from VASP's mixer (BRMIX).", "definitions": "A positive shift is to a higher binding energy. It's that between two peaks of one sample, with one Fermi level, in the limit of few defects. A defect that moves the Fermi level also moves all the peaks together, which isn't counted. A charged defect's own potential is counted, with no screening by free carriers or by a nearby defect of the other sign. The initial-state part is from the Kohn–Sham core level in the ground state, and the screening part is the rest, which is negative where the electrons screen the hole better than at the reference. The final state is the one that an SCF with a closed shell reached, and there are no satellites, widths or intensities. Few atoms lie beside a dilute defect, so a shift doesn't show that its peak could be seen. A small v is a vacancy.", "lab_check": "This method missed its lab check, whose mark was a mean miss of 25%. On 36 shifts of a host's atom with one or two known bonds changed, r²SCAN's mean miss was 0.63 eV, or 56% of the measured shifts' mean size (59% in HSE06 and 52% in PBEsol). Of the 34 that were measured at 0.3 eV or more, it gave 33 the right sign and 1 almost no shift, but it gave the smaller shift of Si–H in silicon the wrong sign. All are lines of O, C, Si, Ge or As, so no metal's line was checked, and none was measured at a lone defect in a bulk crystal. They are of the same bond at a surface, at an interface or in a film, where its strain, screening and charge differ. Our shift was too large in 13 of the 14 where our defect was charged (mostly O–H), and too small in 15 of the 22 where it was neutral. On 6 shifts between two forms of a guest, mostly in heavily doped or implanted samples, r²SCAN's mean miss was 2.55 eV (89%), with every sign right. Most of that miss is from two shifts in SiO₂ between forms of opposite charge, which it made about 2.5 times too large.", "known_error": "In our tests in r²SCAN, a cell about twice as large moved 35 shifts at 16 charged defects by a mean 0.02 eV (1.5% of their mean size) and at most 0.08, and 12 shifts at 6 neutral ones by a mean 0.04 eV (6%) and at most 0.15, at a deep defect in silicon. A cutoff of 600 eV with harder PAW files for the light elements moved 20 shifts by a mean 0.01 eV (0.7%). Like atoms' core levels in the perfect cells differ by up to 0.04 eV, and mostly by under 0.01, so a shift of under 0.1 eV means little. Searching 61 defects again, with three times the random moves, found a lower state at 7 of their 183 stable charges (4%).", "lines": [{"line": "Cd 3d", "atom": "Cd1", "which": "part of the defect itself, on no site of Cd's own or sharing one", "neighbours_in_r²SCAN": "1 Cd at 2.75 Å and 2 Te at 2.99 Å", "Bader_charge_in_r²SCAN_e": 0.27, "against": "the line of Cd in the perfect crystal", "shift_eV": {"r²SCAN": -0.11, "HSE06": -0.11, "PBEsol": -0.12}, "agreement_between_methods": "The three methods agree on the sign. They span 0.01 eV, or 9% of their mean size.", "parts_in_r²SCAN_eV": {"initial_state": -0.19, "screening": 0.08}, "alignment_and_images_included_in_r²SCAN_eV": -0.09, "reference_sites_in_r²SCAN": [{"neighbours": "4 Te at 2.84 Å", "Bader_charge_e": 0.6}]}, {"line": "Te 3d", "atom": "Te17", "which": "of the Te at and around the defect, the one with the largest initial-state shift, which is on or near a site of its own, 4.5 Å from the nearest part of the defect", "neighbours_in_r²SCAN": "4 Cd at 2.81 to 2.99 Å", "Bader_charge_in_r²SCAN_e": -0.61, "against": "the line of Te in the perfect crystal", "shift_eV": {"r²SCAN": -0.22, "HSE06": -0.22, "PBEsol": -0.19}, "agreement_between_methods": "The three methods agree on the sign. They span 0.03 eV, or 14% of their mean size.", "parts_in_r²SCAN_eV": {"initial_state": -0.18, "screening": -0.04}, "alignment_and_images_included_in_r²SCAN_eV": -0.09, "reference_sites_in_r²SCAN": [{"neighbours": "4 Cd at 2.84 Å", "Bader_charge_e": -0.6}]}, {"line": "Cd 3d", "atom": "Cd7", "which": "of the Cd at and around the defect, the one with the largest initial-state shift, which is on or near a site of its own, 3.4 Å from the nearest part of the defect", "neighbours_in_r²SCAN": "3 Te at 2.77 Å", "Bader_charge_in_r²SCAN_e": 0.57, "against": "the line of Cd in the perfect crystal", "shift_eV": {"r²SCAN": 0.42, "HSE06": 0.46, "PBEsol": 0.39}, "agreement_between_methods": "The three methods agree on the sign. They span 0.07 eV, or 17% of their mean size.", "parts_in_r²SCAN_eV": {"initial_state": 0.37, "screening": 0.05}, "alignment_and_images_included_in_r²SCAN_eV": -0.09, "reference_sites_in_r²SCAN": [{"neighbours": "4 Te at 2.84 Å", "Bader_charge_e": 0.6}]}], "structure_in_r²SCAN": {"shape": "One Cd lies between the sites, with 1 Cd at 2.75 Å and 2 Te at 2.99 Å. A 4-fold site of Te is empty, 4.17 Å from the Cd. A 4-fold site of Te is empty, 1.90 Å from the Cd. A 4-fold site of Cd is empty, 1.49 Å from the Cd. Of the host's other atoms, these have drawn together: Cd–Cd from 4.64 to 2.82 Å.", "largest_force_eV_per_Å": 0.03, "triplet_above_the_closed_shell_at_this_structure_and_k_point_eV": 1.6, "nearest_and_most_shifted_atoms": {"columns": "atom, x, y and z (Å from the defect's middle), Bader charge (e), and initial-state shift (eV; Cd 3d and Te 3d) from its own site in the perfect crystal, or for one of the defect's own atoms from its reference", "rows": ["Cd1 -0.786 -0.867 -0.789 +0.27 -0.19", "Cd2 0.956 2.187 2.945 +0.38 -0.20", "Cd3 2.949 2.191 0.950 +0.38 -0.20", "Cd4 -2.730 -0.683 -2.727 +0.42 -0.14", "Te5 -1.322 -2.330 1.761 -0.62 -0.14", "Te6 1.763 -2.332 -1.321 -0.62 -0.14", "Cd7 3.883 -1.113 3.884 +0.57 +0.37", "Cd8 -3.335 2.829 0.616 +0.56 +0.35", "Cd9 0.617 2.830 -3.336 +0.56 +0.35", "Cd10 0.299 -4.057 -3.039 +0.59 -0.10", "Cd11 -3.040 -4.057 0.300 +0.59 -0.10", "Te12 -1.408 -2.453 -4.652 -0.60 -0.15", "Te13 -4.654 -2.453 -1.407 -0.60 -0.15", "Te14 -1.119 0.946 4.911 -0.60 -0.05", "Te15 4.911 0.946 -1.119 -0.60 -0.05", "Te16 -4.509 0.768 -4.508 -0.60 +0.06", "Te17 1.875 4.053 5.092 -0.61 -0.18", "Te18 5.093 4.055 1.876 -0.61 -0.18"]}, "primitive_cell_Å": ["3.2787 -3.2787 0.0000", "-3.2787 0.0000 -3.2787", "3.2787 3.2787 0.0000"], "supercell_matrix": [[-3, -6, -3], [-3, 0, 3], [-3, 0, -3]], "nearest_image_Å": 19.7}, "run_times": ["r²SCAN relaxation in VASP, with core levels and a triplet's single point (214 atoms): 2,956 s on 16 vCPUs (AMD EPYC).", "r²SCAN relaxation of the perfect cell in VASP, with core levels (216 atoms): 1,719 s on 16 vCPUs (AMD EPYC).", "r²SCAN single point in VASP, and its Bader charges in critic2, 2 runs (214 to 216 atoms): 1,464 to 2,111 s each on 16 vCPUs (AMD EPYC).", "r²SCAN single points without a core hole and with each, in VASP, from a semilocal warm-up, 3 runs (214 to 216 atoms): 1,744 to 5,202 s each on 16 vCPUs (AMD EPYC, Intel Xeon).", "HSE06 single point without a core hole, in VASP, from a semilocal warm-up, 2 runs (214 to 216 atoms): 5,432 to 7,045 s each on 16 vCPUs (AMD EPYC, Intel Xeon).", "HSE06 single point with a core hole, in VASP, from a semilocal warm-up, 5 runs (214 to 216 atoms): 4,794 to 8,719 s each on 16 vCPUs (AMD EPYC, Intel Xeon).", "PBEsol single points without a core hole and with each, in VASP, from a semilocal warm-up, 3 runs (214 to 216 atoms): 1,318 to 3,123 s each on 16 vCPUs (AMD EPYC, Intel Xeon).", "PBEsol single point without a core hole, in VASP, from a semilocal warm-up (216 atoms): 646 s on 16 vCPUs (Intel Xeon)."]}